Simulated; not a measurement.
{"formula": "Ta4ZnC3", "space_group": "P6_3/mmc", "property": "electric field gradients and quadrupole couplings", "method": {"name": "r²SCAN", "program": "dft", "known_error": "In our tests on 74 crystals, 83 quadrupole couplings of various elements lay typically 10% from the measured ones, and within 25% four times in five, though small ones can be far off."}, "notes": ["The gradients are for atoms at rest. Vzz is the tensor's principal value of largest size. A coupling is the size of eQVzz/h, for the isotope's tabulated quadrupole moment Q (Stone, IAEA, INDC(NDS)-0833, 2021). A site's number counts its element's sites in the structure's order.", "Spin–orbit coupling is left out, which can move the gradients at and beside Ta. In our tests it moved some heavy elements' by next to nothing, and Bi's in Bi₂Se₃ by over half."], "structure": {"cell": {"a": 3.125, "c": 23.949}, "sites": [["Ta", "4e", 0, 0, 0.1591], ["Ta", "4f", "1/3", "2/3", 0.0559], ["Zn", "2c", "1/3", "2/3", 0.25], ["C", "2a", 0, 0, 0], ["C", "4f", "1/3", "2/3", 0.6096]], "relaxed_in": "r²SCAN", "starting_structure": "a calculated one from the Open Quantum Materials Database"}, "values": {"sites": {"Ta1": {"Vzz_1e21_V_per_m2": 9.13, "asymmetry": 0.0, "isotope": "181Ta", "quadrupole_coupling_size_MHz": 700, "highest_NQR_line_MHz": 150}, "Ta2": {"Vzz_1e21_V_per_m2": -2.82, "asymmetry": 0.0, "isotope": "181Ta", "quadrupole_coupling_size_MHz": 216, "highest_NQR_line_MHz": 46.3}, "Zn": {"Vzz_1e21_V_per_m2": -6.73, "asymmetry": 0.0, "Vzz_axis": "along c", "isotope": "67Zn", "quadrupole_coupling_size_MHz": 19.8, "highest_NQR_line_MHz": 5.95}, "C1": {"Vzz_1e21_V_per_m2": -0.29, "asymmetry": 0.0}, "C2": {"Vzz_1e21_V_per_m2": 0.25, "asymmetry": 0.0}}}, "ground_state": {"method": "r²SCAN", "program": "dft", "energy_above_hull_meV_per_atom": 21, "magnetic_order": "none"}, "notes_on_the_results": {"notes": ["At Ta1, Ta2, C1 and C2, a coarser mesh of k-points may change the gradient by up to a quarter, or by 0.04 × 10²¹ V/m² where it is small."]}, "run_times": {"this_property": ["r²SCAN single point with electric field gradients, 2 runs (16 atoms): 8 s (768 k-points) and 12 s (1,200 k-points) on 16 vCPUs (AMD EPYC)."]}}